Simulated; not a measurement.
{"material": "monolayer phosphorene on AuAl₂(111)", "family": "contacts to monolayer semiconductors", "design": {"channel": "phosphorene", "contact": "AuAl2", "face": null}, "system": "monolayer phosphorene on AuAl₂(111)", "channel": "phosphorene", "contact": "AuAl₂", "contact_structure": "fluorite", "contact_face": "(111)", "method": "One unstrained sheet on a slab of the contact, relaxed in r²SCAN+rVV10 by our DFT code, with 0.1 eV of Gaussian smearing, from a structure that the learned potential PET-MAD had chosen and relaxed. The Fermi level and the electrostatic potential are from r²SCAN+rVV10 single points in our DFT code. The work of separation is from r²SCAN+rVV10 single points on the whole and its two parts, in our DFT code. The free sheet's HSE06 band edges, from our DFT code, with corrections for spin–orbit coupling and the k-mesh from r²SCAN+rVV10 in VASP 6.6.1 (our patched build), are placed by the electrostatic potential at the sheet's innermost atoms. The values are the cells' weighted mean. The sheet can shift the work function even of this contact's underside, so that is taken from a single point on each bare slab, with the contact's atoms left in place, in r²SCAN+rVV10 in our DFT code. The change in the vacuum level is counted from that bare underside too, so it includes any change that the sheet makes by moving the contact's top atoms.", "check_against_measurements": {"summary": "Against published spectra of 18 monolayers on clean conductors (such as those of Bruix et al.), hole barriers were 0.20 eV off (root mean square, and 0.64 at worst), and the change from one channel to another 0.13 eV off, while three monolayer transistors' electron barriers (Xing et al. and Liu et al.) were 0.16 to 0.63 eV under the calculated ones. The change from one contact to another is much less sure: in those spectra it was 0.23 eV off, no better than predicting no change (0.20), and in devices, mostly of thicker flakes that were calculated as one sheet, it was 0.34 eV off against 0.42, a gain that rests on one laboratory's series, with only 5 of 14 large calculated changes measured at half their size or more. One more measured contact gave no result, as its relaxation didn't settle. A later comparison, with one spectrum each of MoSSe, WSSe, PtTe₂, phosphorene, arsenene and PbI₂ (such as that of Sakano et al.), was worse: their hole barriers were 0.38 eV off (0.73 for phosphorene), and a change of channel 0.41 eV, against 0.73 for predicting none. Beyond those, only the dichalcogenides of Mo and W, PtSe₂, InSe and GaSe were compared. The other properties, the metallic compounds and most of the other contacts weren't.", "properties": {"electron barrier": {"bar": "missed, with an error of 0.23 eV in a change of contact in spectra, against 0.20 for predicting no change, though it met the bar in devices and, over all the spectra, for a change of channel", "least_change_taken_as_resolved": "0.45 eV"}, "hole barrier": {"bar": "missed, with an error of 0.23 eV in a change of contact in spectra, against 0.20 for predicting no change, though it met the bar in devices and, over all the spectra, for a change of channel", "least_change_taken_as_resolved": "0.45 eV"}}, "failed": {"a barrier's change between two contacts, against spectra": "an error in a change of 0.23 eV, against a bar of 0.40 and 0.20 for predicting no change, though it beat that against devices"}}, "limits": "This is an ideal, clean and static contact to an undoped sheet, unlike a metal that is evaporated straight onto one. The free sheet's edges are moved rigidly, which leaves out the contact's screening of the gap and the mixing of their states. Barriers read from transistors can be far lower. Only pure Fe, Co and Ni have spin, and no charge density wave is looked for, though a contact's free top layer can relax into one. A thin slab's work function and the change in its vacuum level swing with its thickness, and the sheet can settle differently on each slab. Here the two slabs' changes are 0.06 eV apart (1.4% of the work function).", "caution": "Some of these results are doubtful; see the notes after them.", "definitions": "The electron barrier is the sheet's conduction edge less the Fermi level, and the hole barrier the Fermi level less its valence edge. The spacing is between the two facing planes of atoms. The work of separation parts the two without letting either relax.", "free_sheet": {"structure": "black phosphorus", "lattice_A": [3.287, 4.587], "ionisation_energy_eV": 5.432, "electron_affinity_eV": 3.915}, "values": {"electron_barrier_eV": 0.448, "hole_barrier_eV": 1.069, "work_function_of_slab_underside_eV": 4.376, "vacuum_level_change_on_adding_sheet_eV": 0.199, "rigid_work_of_separation_J_per_m2": 0.976, "spacing_between_outer_planes_A": 2.416}, "cells": [{"contact_thickness": "9 planes", "contact_strains": [0.0128, -0.0439], "area_A2": 120.59, "weight": 0.5, "values": {"electron_barrier_eV": 0.447, "hole_barrier_eV": 1.07, "work_function_of_slab_underside_eV": 4.413, "vacuum_level_change_on_adding_sheet_eV": 0.168, "rigid_work_of_separation_J_per_m2": 0.989, "spacing_between_outer_planes_A": 2.409}, "largest_force_eV_per_A": 0.036, "structure_from_learned_potential": {"cell_A": [[-9.86, -4.587, 0.0], [6.573, -9.173, 0.0], [0.0, 0.0, 27.331]], "symbols": ["P", "P", "P", "P", "P", "P", "P", "P", "P", "P", "P", "P", "P", "P", "P", "P", "P", "P", "P", "P", "P", "P", "P", "P", "P", "P", "P", "P", "P", "P", "P", "P", "Al", "Al", "Al", "Al", "Al", "Al", "Al", "Al", "Au", "Au", "Au", "Au", "Au", "Au", "Au", "Au", "Al", "Al", "Al", "Al", "Al", "Al", "Al", "Al", "Al", "Al", "Al", "Al", "Al", "Al", "Al", "Al", "Au", "Au", "Au", "Au", "Au", "Au", "Au", "Au", "Al", "Al", "Al", "Al", "Al", "Al", "Al", "Al", "Al", "Al", "Al", "Al", "Al", "Al", "Al", "Al", "Au", "Au", "Au", "Au", "Au", "Au", "Au", "Au", "Al", "Al", "Al", "Al", "Al", "Al", "Al", "Al"], "positions_A": [[-14.182, -8.25, 20.165], [-12.534, -6.809, 20.082], [-12.569, -6.088, 17.904], [-14.21, -4.54, 17.89], [-10.95, -12.958, 20.281], [-9.257, -11.534, 20.331], [-9.323, -10.769, 18.215], [-10.852, -9.165, 18.095], [-10.941, -8.329, 20.188], [-9.246, -6.909, 20.248], [-9.153, -6.163, 18.142], [-10.801, -4.707, 17.906], [-7.634, -13.018, 20.116], [-6.007, -11.554, 20.151], [-6.059, -10.77, 18.032], [-7.711, -9.272, 18.044], [-7.591, -8.348, 20.128], [-5.966, -6.894, 20.076], [-5.952, -5.836, 17.984], [-7.678, -4.478, 18.152], [-7.607, -3.708, 20.273], [-5.987, -2.241, 20.09], [-6.088, -1.384, 17.911], [-7.698, 0.121, 18.12], [-4.329, -12.956, 20.036], [-2.727, -11.46, 20.171], [-2.646, -10.695, 18.047], [-4.384, -9.331, 17.972], [-4.358, -8.32, 20.097], [-2.719, -6.894, 20.131], [-2.66, -6.015, 17.996], [-4.26, -4.423, 18.022], [-5.813, -5.715, 15.502], [-2.908, -2.742, 15.657], [-0.115, 0.11, 15.531], [-4.555, -9.6, 15.502], [-1.751, -6.805, 15.65], [1.246, -3.916, 15.691], [-0.404, -10.849, 15.534], [2.416, -7.947, 15.615], [-2.183, -9.132, 14.754], [0.645, -6.262, 14.82], [-6.34, -8.003, 14.679], [-7.579, -3.986, 14.762], [1.929, -10.276, 14.706], [4.747, -7.383, 14.716], [-3.451, -5.086, 14.76], [-0.554, -2.268, 14.762], [-3.971, -7.453, 13.864], [-1.096, -4.586, 13.864], [-8.08, -6.306, 13.864], [-2.739, -11.466, 13.864], [0.137, -8.6, 13.864], [3.013, -5.733, 13.864], [-5.204, -3.44, 13.864], [4.245, -9.746, 13.864], [-7.532, -4.013, 12.146], [1.917, -10.32, 12.146], [4.793, -7.453, 12.146], [-6.299, -8.026, 12.146], [-3.424, -5.16, 12.146], [-0.548, -2.293, 12.146], [-2.191, -9.173, 12.146], [0.685, -6.306, 12.146], [-3.971, -7.453, 11.242], [-1.096, -4.586, 11.242], [-8.08, -6.306, 11.242], [-2.739, -11.466, 11.242], [0.137, -8.6, 11.242], [3.013, -5.733, 11.242], [-5.204, -3.44, 11.242], [4.245, -9.746, 11.242], [-5.752, -5.733, 10.284], [-2.876, -2.867, 10.284], [0.0, 0.0, 10.284], [-4.519, -9.746, 10.284], [-1.643, -6.88, 10.284], [1.232, -4.013, 10.284], [-0.411, -10.893, 10.284], [2.465, -8.026, 10.284], [-2.739, -11.466, 8.642], [0.137, -8.6, 8.642], [3.013, -5.733, 8.642], [-8.08, -6.306, 8.642], [-5.204, -3.44, 8.642], [4.245, -9.746, 8.642], [-3.971, -7.453, 8.642], [-1.096, -4.586, 8.642], [-5.752, -5.733, 7.65], [-2.876, -2.867, 7.65], [0.0, 0.0, 7.65], [-4.519, -9.746, 7.65], [-1.643, -6.88, 7.65], [1.232, -4.013, 7.65], [-0.411, -10.893, 7.65], [2.465, -8.026, 7.65], [-7.532, -4.013, 7.0], [1.917, -10.32, 7.0], [4.793, -7.453, 7.0], [-6.299, -8.026, 7.0], [-3.424, -5.16, 7.0], [-0.548, -2.293, 7.0], [-2.191, -9.173, 7.0], [0.685, -6.306, 7.0]]}, "structure_after_dft": {"cell_A": [[-9.86, -4.587, 0.0], [6.573, -9.173, 0.0], [0.0, 0.0, 27.331]], "symbols": ["P", "P", "P", "P", "P", "P", "P", "P", "P", "P", "P", "P", "P", "P", "P", "P", "P", "P", "P", "P", "P", "P", "P", "P", "P", "P", "P", "P", "P", "P", "P", "P", "Al", "Al", "Al", "Al", "Al", "Al", "Al", "Al", "Au", "Au", "Au", "Au", "Au", "Au", "Au", "Au", "Al", "Al", "Al", "Al", "Al", "Al", "Al", "Al", "Al", "Al", "Al", "Al", "Al", "Al", "Al", "Al", "Au", "Au", "Au", "Au", "Au", "Au", "Au", "Au", "Al", "Al", "Al", "Al", "Al", "Al", "Al", "Al", "Al", "Al", "Al", "Al", "Al", "Al", "Al", "Al", "Au", "Au", "Au", "Au", "Au", "Au", "Au", "Au", "Al", "Al", "Al", "Al", "Al", "Al", "Al", "Al"], "positions_A": [[-14.156, -8.242, 20.074], [-12.531, -6.764, 19.992], [-12.53, -6.072, 17.806], [-14.152, -4.47, 17.877], [-10.94, -12.86, 20.254], [-9.244, -11.435, 20.295], [-9.286, -10.652, 18.152], [-10.833, -9.064, 18.019], [-10.914, -8.266, 20.13], [-9.213, -6.844, 20.231], [-9.114, -6.162, 18.086], [-10.756, -4.688, 17.866], [-7.607, -12.902, 20.125], [-5.954, -11.45, 20.151], [-6.0, -10.682, 18.004], [-7.648, -9.157, 18.027], [-7.581, -8.339, 20.209], [-5.961, -6.884, 20.28], [-5.902, -5.945, 17.966], [-7.597, -4.522, 18.007], [-7.566, -3.66, 20.136], [-5.944, -2.206, 20.016], [-6.042, -1.312, 17.839], [-7.675, 0.191, 18.079], [-4.29, -12.873, 20.056], [-2.676, -11.394, 20.124], [-2.642, -10.606, 17.986], [-4.368, -9.203, 17.942], [-4.337, -8.288, 20.262], [-2.732, -6.816, 20.167], [-2.629, -5.961, 17.972], [-4.293, -4.429, 17.914], [-5.795, -5.712, 15.488], [-2.89, -2.749, 15.637], [-0.111, 0.108, 15.504], [-4.562, -9.629, 15.502], [-1.75, -6.793, 15.64], [1.231, -3.933, 15.634], [-0.409, -10.841, 15.521], [2.432, -7.963, 15.573], [-2.188, -9.114, 14.744], [0.644, -6.27, 14.811], [-6.335, -7.995, 14.666], [-7.569, -3.978, 14.764], [1.917, -10.286, 14.676], [4.756, -7.385, 14.69], [-3.438, -5.079, 14.73], [-0.554, -2.257, 14.719], [-3.971, -7.453, 13.899], [-1.096, -4.586, 13.899], [-8.08, -6.306, 13.899], [-2.739, -11.466, 13.899], [0.137, -8.6, 13.899], [3.013, -5.733, 13.899], [-5.204, -3.44, 13.899], [4.245, -9.746, 13.899], [-7.532, -4.013, 12.128], [1.917, -10.32, 12.128], [4.793, -7.453, 12.128], [-6.299, -8.026, 12.128], [-3.424, -5.16, 12.128], [-0.548, -2.293, 12.128], [-2.191, -9.173, 12.128], [0.685, -6.306, 12.128], [-3.971, -7.453, 11.294], [-1.096, -4.586, 11.294], [-8.08, -6.306, 11.294], [-2.739, -11.466, 11.294], [0.137, -8.6, 11.294], [3.013, -5.733, 11.294], [-5.204, -3.44, 11.294], [4.245, -9.746, 11.294], [-5.752, -5.733, 10.35], [-2.876, -2.867, 10.35], [0.0, 0.0, 10.35], [-4.519, -9.746, 10.35], [-1.643, -6.88, 10.35], [1.232, -4.013, 10.35], [-0.411, -10.893, 10.35], [2.465, -8.026, 10.35], [-2.739, -11.466, 8.666], [0.137, -8.6, 8.666], [3.013, -5.733, 8.666], [-8.08, -6.306, 8.666], [-5.204, -3.44, 8.666], [4.245, -9.746, 8.666], [-3.971, -7.453, 8.666], [-1.096, -4.586, 8.666], [-5.752, -5.733, 7.755], [-2.876, -2.867, 7.755], [0.0, 0.0, 7.755], [-4.519, -9.746, 7.755], [-1.643, -6.88, 7.755], [1.232, -4.013, 7.755], [-0.411, -10.893, 7.755], [2.465, -8.026, 7.755], [-7.532, -4.013, 6.982], [1.917, -10.32, 6.982], [4.793, -7.453, 6.982], [-6.299, -8.026, 6.982], [-3.424, -5.16, 6.982], [-0.548, -2.293, 6.982], [-2.191, -9.173, 6.982], [0.685, -6.306, 6.982]]}}, {"contact_thickness": "12 planes", "contact_strains": [0.0128, -0.0439], "area_A2": 120.59, "weight": 0.5, "values": {"electron_barrier_eV": 0.448, "hole_barrier_eV": 1.069, "work_function_of_slab_underside_eV": 4.339, "vacuum_level_change_on_adding_sheet_eV": 0.231, "rigid_work_of_separation_J_per_m2": 0.963, "spacing_between_outer_planes_A": 2.423}, "largest_force_eV_per_A": 0.027, "structure_from_learned_potential": {"cell_A": [[-9.86, -4.587, 0.0], [6.573, -9.173, 0.0], [0.0, 0.0, 30.87]], "symbols": ["P", "P", "P", "P", "P", "P", "P", "P", "P", "P", "P", "P", "P", "P", "P", "P", "P", "P", "P", "P", "P", "P", "P", "P", "P", "P", "P", "P", "P", "P", "P", "P", "Al", "Al", "Al", "Al", "Al", "Al", "Al", "Al", "Au", "Au", "Au", "Au", "Au", "Au", "Au", "Au", "Al", "Al", "Al", "Al", "Al", "Al", "Al", "Al", "Al", "Al", "Al", "Al", "Al", "Al", "Al", "Al", "Au", "Au", "Au", "Au", "Au", "Au", "Au", "Au", "Al", "Al", "Al", "Al", "Al", "Al", "Al", "Al", "Al", "Al", "Al", "Al", "Al", "Al", "Al", "Al", "Au", "Au", "Au", "Au", "Au", "Au", "Au", "Au", "Al", "Al", "Al", "Al", "Al", "Al", "Al", "Al", "Al", "Al", "Al", "Al", "Al", "Al", "Al", "Al", "Au", "Au", "Au", "Au", "Au", "Au", "Au", "Au", "Al", "Al", "Al", "Al", "Al", "Al", "Al", "Al"], "positions_A": [[-14.179, -8.248, 23.704], [-12.532, -6.807, 23.622], [-12.566, -6.086, 21.444], [-14.207, -4.539, 21.429], [-10.947, -12.955, 23.82], [-9.254, -11.532, 23.87], [-9.321, -10.768, 21.754], [-10.848, -9.162, 21.633], [-10.937, -8.327, 23.726], [-9.242, -6.908, 23.787], [-9.149, -6.162, 21.681], [-10.797, -4.706, 21.446], [-7.632, -13.016, 23.656], [-6.004, -11.554, 23.692], [-6.056, -10.771, 21.573], [-7.707, -9.272, 21.583], [-7.587, -8.347, 23.667], [-5.962, -6.891, 23.613], [-5.948, -5.834, 21.52], [-7.675, -4.477, 21.688], [-7.604, -3.707, 23.81], [-5.984, -2.239, 23.628], [-6.086, -1.382, 21.45], [-7.696, 0.123, 21.659], [-4.326, -12.956, 23.575], [-2.724, -11.458, 23.71], [-2.643, -10.694, 21.586], [-4.382, -9.33, 21.511], [-4.355, -8.318, 23.635], [-2.716, -6.891, 23.67], [-2.656, -6.011, 21.536], [-4.257, -4.42, 21.56], [-5.811, -5.715, 19.04], [-2.91, -2.742, 19.198], [-0.115, 0.111, 19.07], [-4.556, -9.6, 19.042], [-1.752, -6.805, 19.19], [1.244, -3.915, 19.231], [-0.405, -10.848, 19.073], [2.416, -7.947, 19.155], [-2.183, -9.132, 18.297], [0.645, -6.262, 18.365], [-6.34, -8.003, 18.22], [-7.579, -3.987, 18.307], [1.929, -10.276, 18.248], [4.746, -7.383, 18.259], [-3.45, -5.086, 18.302], [-0.555, -2.267, 18.306], [-3.971, -7.453, 17.408], [-1.096, -4.586, 17.408], [-8.08, -6.306, 17.408], [-2.739, -11.466, 17.408], [0.137, -8.6, 17.408], [3.013, -5.733, 17.408], [-5.204, -3.44, 17.408], [4.245, -9.746, 17.408], [-7.532, -4.013, 15.683], [1.917, -10.32, 15.683], [4.793, -7.453, 15.683], [-6.299, -8.026, 15.683], [-3.424, -5.16, 15.683], [-0.548, -2.293, 15.683], [-2.191, -9.173, 15.683], [0.685, -6.306, 15.683], [-3.971, -7.453, 14.787], [-1.096, -4.586, 14.787], [-8.08, -6.306, 14.787], [-2.739, -11.466, 14.787], [0.137, -8.6, 14.787], [3.013, -5.733, 14.787], [-5.204, -3.44, 14.787], [4.245, -9.746, 14.787], [-5.752, -5.733, 13.845], [-2.876, -2.867, 13.845], [0.0, 0.0, 13.845], [-4.519, -9.746, 13.845], [-1.643, -6.88, 13.845], [1.232, -4.013, 13.845], [-0.411, -10.893, 13.845], [2.465, -8.026, 13.845], [-2.739, -11.466, 12.174], [0.137, -8.6, 12.174], [3.013, -5.733, 12.174], [-8.08, -6.306, 12.174], [-5.204, -3.44, 12.174], [4.245, -9.746, 12.174], [-3.971, -7.453, 12.174], [-1.096, -4.586, 12.174], [-5.752, -5.733, 11.241], [-2.876, -2.867, 11.241], [0.0, 0.0, 11.241], [-4.519, -9.746, 11.241], [-1.643, -6.88, 11.241], [1.232, -4.013, 11.241], [-0.411, -10.893, 11.241], [2.465, -8.026, 11.241], [-7.532, -4.013, 10.29], [1.917, -10.32, 10.29], [4.793, -7.453, 10.29], [-6.299, -8.026, 10.29], [-3.424, -5.16, 10.29], [-0.548, -2.293, 10.29], [-2.191, -9.173, 10.29], [0.685, -6.306, 10.29], [-4.519, -9.746, 8.644], [-1.643, -6.88, 8.644], [1.232, -4.013, 8.644], [0.0, 0.0, 8.644], [-0.411, -10.893, 8.644], [2.465, -8.026, 8.644], [-5.752, -5.733, 8.644], [-2.876, -2.867, 8.644], [-7.532, -4.013, 7.649], [1.917, -10.32, 7.649], [4.793, -7.453, 7.649], [-6.299, -8.026, 7.649], [-3.424, -5.16, 7.649], [-0.548, -2.293, 7.649], [-2.191, -9.173, 7.649], [0.685, -6.306, 7.649], [-2.739, -11.466, 7.0], [0.137, -8.6, 7.0], [3.013, -5.733, 7.0], [-8.08, -6.306, 7.0], [-5.204, -3.44, 7.0], [4.245, -9.746, 7.0], [-3.971, -7.453, 7.0], [-1.096, -4.586, 7.0]]}, "structure_after_dft": {"cell_A": [[-9.86, -4.587, 0.0], [6.573, -9.173, 0.0], [0.0, 0.0, 30.87]], "symbols": ["P", "P", "P", "P", "P", "P", "P", "P", "P", "P", "P", "P", "P", "P", "P", "P", "P", "P", "P", "P", "P", "P", "P", "P", "P", "P", "P", "P", "P", "P", "P", "P", "Al", "Al", "Al", "Al", "Al", "Al", "Al", "Al", "Au", "Au", "Au", "Au", "Au", "Au", "Au", "Au", "Al", "Al", "Al", "Al", "Al", "Al", "Al", "Al", "Al", "Al", "Al", "Al", "Al", "Al", "Al", "Al", "Au", "Au", "Au", "Au", "Au", "Au", "Au", "Au", "Al", "Al", "Al", "Al", "Al", "Al", "Al", "Al", "Al", "Al", "Al", "Al", "Al", "Al", "Al", "Al", "Au", "Au", "Au", "Au", "Au", "Au", "Au", "Au", "Al", "Al", "Al", "Al", "Al", "Al", "Al", "Al", "Al", "Al", "Al", "Al", "Al", "Al", "Al", "Al", "Au", "Au", "Au", "Au", "Au", "Au", "Au", "Au", "Al", "Al", "Al", "Al", "Al", "Al", "Al", "Al"], "positions_A": [[-14.133, -8.24, 23.629], [-12.509, -6.758, 23.551], [-12.509, -6.062, 21.368], [-14.144, -4.473, 21.424], [-10.931, -12.865, 23.812], [-9.225, -11.447, 23.862], [-9.266, -10.666, 21.732], [-10.804, -9.075, 21.578], [-10.893, -8.262, 23.678], [-9.186, -6.851, 23.788], [-9.086, -6.152, 21.654], [-10.734, -4.684, 21.435], [-7.585, -12.916, 23.668], [-5.934, -11.459, 23.708], [-5.982, -10.692, 21.561], [-7.629, -9.173, 21.592], [-7.558, -8.352, 23.763], [-5.941, -6.891, 23.846], [-5.881, -5.913, 21.495], [-7.581, -4.502, 21.581], [-7.545, -3.66, 23.712], [-5.924, -2.203, 23.581], [-6.035, -1.316, 21.408], [-7.662, 0.185, 21.647], [-4.268, -12.878, 23.628], [-2.658, -11.393, 23.687], [-2.627, -10.613, 21.548], [-4.352, -9.216, 21.484], [-4.327, -8.291, 23.818], [-2.717, -6.813, 23.714], [-2.612, -5.962, 21.53], [-4.263, -4.416, 21.47], [-5.803, -5.71, 19.037], [-2.9, -2.744, 19.186], [-0.112, 0.111, 19.054], [-4.564, -9.626, 19.051], [-1.76, -6.788, 19.175], [1.238, -3.93, 19.181], [-0.41, -10.848, 19.071], [2.431, -7.966, 19.112], [-2.188, -9.112, 18.26], [0.645, -6.268, 18.334], [-6.335, -7.994, 18.189], [-7.574, -3.975, 18.277], [1.915, -10.284, 18.202], [4.757, -7.385, 18.218], [-3.44, -5.075, 18.246], [-0.556, -2.258, 18.25], [-3.971, -7.453, 17.423], [-1.096, -4.586, 17.423], [-8.08, -6.306, 17.423], [-2.739, -11.466, 17.423], [0.137, -8.6, 17.423], [3.013, -5.733, 17.423], [-5.204, -3.44, 17.423], [4.245, -9.746, 17.423], [-7.532, -4.013, 15.654], [1.917, -10.32, 15.654], [4.793, -7.453, 15.654], [-6.299, -8.026, 15.654], [-3.424, -5.16, 15.654], [-0.548, -2.293, 15.654], [-2.191, -9.173, 15.654], [0.685, -6.306, 15.654], [-3.971, -7.453, 14.797], [-1.096, -4.586, 14.797], [-8.08, -6.306, 14.797], [-2.739, -11.466, 14.797], [0.137, -8.6, 14.797], [3.013, -5.733, 14.797], [-5.204, -3.44, 14.797], [4.245, -9.746, 14.797], [-5.752, -5.733, 13.878], [-2.876, -2.867, 13.878], [0.0, 0.0, 13.878], [-4.519, -9.746, 13.878], [-1.643, -6.88, 13.878], [1.232, -4.013, 13.878], [-0.411, -10.893, 13.878], [2.465, -8.026, 13.878], [-2.739, -11.466, 12.175], [0.137, -8.6, 12.175], [3.013, -5.733, 12.175], [-8.08, -6.306, 12.175], [-5.204, -3.44, 12.175], [4.245, -9.746, 12.175], [-3.971, -7.453, 12.175], [-1.096, -4.586, 12.175], [-5.752, -5.733, 11.289], [-2.876, -2.867, 11.289], [0.0, 0.0, 11.289], [-4.519, -9.746, 11.289], [-1.643, -6.88, 11.289], [1.232, -4.013, 11.289], [-0.411, -10.893, 11.289], [2.465, -8.026, 11.289], [-7.532, -4.013, 10.322], [1.917, -10.32, 10.322], [4.793, -7.453, 10.322], [-6.299, -8.026, 10.322], [-3.424, -5.16, 10.322], [-0.548, -2.293, 10.322], [-2.191, -9.173, 10.322], [0.685, -6.306, 10.322], [-4.519, -9.746, 8.659], [-1.643, -6.88, 8.659], [1.232, -4.013, 8.659], [0.0, 0.0, 8.659], [-0.411, -10.893, 8.659], [2.465, -8.026, 8.659], [-5.752, -5.733, 8.659], [-2.876, -2.867, 8.659], [-7.532, -4.013, 7.72], [1.917, -10.32, 7.72], [4.793, -7.453, 7.72], [-6.299, -8.026, 7.72], [-3.424, -5.16, 7.72], [-0.548, -2.293, 7.72], [-2.191, -9.173, 7.72], [0.685, -6.306, 7.72], [-2.739, -11.466, 6.93], [0.137, -8.6, 6.93], [3.013, -5.733, 6.93], [-8.08, -6.306, 6.93], [-5.204, -3.44, 6.93], [4.245, -9.746, 6.93], [-3.971, -7.453, 6.93], [-1.096, -4.586, 6.93]]}}], "notes_on_the_results": {"notes": ["a bond in the sheet has changed by over 10%, so the barriers only say where the free sheet's edges would lie"]}, "run_times": ["starting structure from the learned potential PET-MAD, 2 runs (104 to 128 atoms): 64 to 68 s each on 16 vCPUs (Intel Xeon).", "r²SCAN+rVV10 relaxation in our DFT code, 2 runs (104 to 128 atoms): 229 to 354 s each on 60 vCPUs (AMD EPYC, Intel Xeon).", "r²SCAN+rVV10 single point in our DFT code, 2 runs (104 to 128 atoms): 76 to 152 s each on 60 vCPUs (Intel Xeon).", "r²SCAN+rVV10 single points on the whole and its two parts in our DFT code, 2 runs (104 to 128 atoms): 124 to 205 s each on 60 vCPUs (AMD EPYC, Intel Xeon).", "single point in r²SCAN+rVV10, in our DFT code, 2 runs (72 to 96 atoms): 33 to 91 s each on 16 vCPUs (AMD EPYC)."]}